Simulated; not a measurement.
{"formula": "Rh2HfAl", "space_group": "I4/mmm", "property": "electric field gradients and quadrupole couplings", "method": {"name": "r²SCAN", "program": "dft", "known_error": "In our tests on 74 crystals, 83 quadrupole couplings of various elements lay typically 10% from the measured ones, and within 25% four times in five, though small ones can be far off."}, "notes": ["The gradients are for atoms at rest. Vzz is the tensor's principal value of largest size. A coupling is the size of eQVzz/h, for the isotope's tabulated quadrupole moment Q (Stone, IAEA, INDC(NDS)-0833, 2021).", "Spin–orbit coupling is left out, which can move the gradients at and beside Hf. In our tests it moved some heavy elements' by next to nothing, and Bi's in Bi₂Se₃ by over half."], "caution": "Some of these results are doubtful; see the notes after them.", "values": {"sites": {"Rh": {"Vzz_1e21_V_per_m2": 0.81, "asymmetry": 0.0}, "Hf": {"Vzz_1e21_V_per_m2": -1.07, "asymmetry": 0.0, "isotope": "177Hf", "quadrupole_coupling_size_MHz": 87.5, "highest_NQR_line_MHz": 18.7}, "Al": {"Vzz_1e21_V_per_m2": -0.07, "asymmetry": 0.0, "Vzz_axis": "along c", "isotope": "27Al", "quadrupole_coupling_size_MHz": 0.248, "highest_NQR_line_MHz": 0.074}}}, "structure": {"cell": {"a": 4.259, "c": 6.759}, "sites": [["Rh", "4d", 0, 0.5, 0.25], ["Hf", "2a", 0, 0, 0], ["Al", "2b", 0, 0, 0.5]], "relaxed_in": "r²SCAN", "starting_structure": "a calculated one from the Open Quantum Materials Database"}, "ground_state": {"method": "r²SCAN", "program": "dft", "energy_above_hull_meV_per_atom": 0, "magnetic_order": "none"}, "notes_on_the_results": {"notes": ["By Löwdin's projections, Al's p orbital along the axis of Vzz holds 0.82 electrons, and the two across it 0.79 each on average. These counts move charge from anions to cations, so they compare only between sites with like neighbours, and to about 0.03 electron. In our tests an imbalance of under 0.2 electron followed the gradient poorly.", "At Rh and Hf, a coarser mesh of k-points may change the gradient by up to a quarter, or by 0.04 × 10²¹ V/m² where it is small."]}, "run_times": {"this_property": ["r²SCAN single point with electric field gradients (4 atoms, 26×26×26 k-mesh): 19 s on 16 vCPUs (AMD EPYC).", "r²SCAN single point with electric field gradients (4 atoms, 19×19×19 k-mesh): 26 s on 4 vCPUs (AMD EPYC).", "r²SCAN single point (4 atoms, 3,456 k-points): 21 s on 4 vCPUs (AMD EPYC).", "Together these used 8.2 vCPU-minutes."]}}